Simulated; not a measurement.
{"formula": "CsK4GaO4", "space_group": "Pbca", "property": "electric field gradients and quadrupole couplings", "method": {"name": "r²SCAN", "program": "dft", "known_error": "In our tests on 74 crystals, 83 quadrupole couplings of various elements lay typically 10% from the measured ones, and within 25% four times in five, though small ones can be far off."}, "notes": ["The gradients are for atoms at rest. Vzz is the tensor's principal value of largest size. A coupling is the size of eQVzz/h, for the isotope's tabulated quadrupole moment Q (Stone, IAEA, INDC(NDS)-0833, 2021). A site's number counts its element's sites in the structure's order.", "The remaining notes are on the crystal's structure and ground state.", "The gap in r²SCAN is typically 20 to 30% too narrow, by our tests."], "caution": "Some of these results are doubtful; see the notes after them.", "structure": {"cell": {"a": 6.643, "b": 20.917, "c": 11.476}, "sites": [["Cs", "8c", 0.0805, 0.0032, 0.1552], ["K", "8c", 0.0922, 0.7467, 0.5823], ["K", "8c", 0.0913, 0.6784, 0.3277], ["K", "8c", 0.0941, 0.1376, 0.7034], ["K", "8c", 0.0963, 0.0671, 0.4402], ["Ga", "8c", 0.1987, 0.1286, 0.9663], ["O", "8c", 0.084, 0.6212, 0.5397], ["O", "8c", 0.1826, 0.5564, 0.8958], ["O", "8c", 0.2202, 0.6357, 0.1236], ["O", "8c", 0.2201, 0.7029, 0.8831]], "relaxed_in": "r²SCAN", "starting_structure": "a calculated one from the Materials Project"}, "values": {"sites": {"Cs": {"Vzz_1e21_V_per_m2": -16.9, "asymmetry": 0.84, "isotope": "133Cs", "quadrupole_coupling_size_MHz": 1.4, "highest_NQR_line_MHz": 0.278}, "K1": {"Vzz_1e21_V_per_m2": -6.74, "asymmetry": 0.46, "isotope": "39K", "quadrupole_coupling_size_MHz": 9.83, "highest_NQR_line_MHz": 5.09}, "K2": {"Vzz_1e21_V_per_m2": 4.48, "asymmetry": 0.35, "isotope": "39K", "quadrupole_coupling_size_MHz": 6.53, "highest_NQR_line_MHz": 3.33}, "K3": {"Vzz_1e21_V_per_m2": -3.79, "asymmetry": 0.56, "isotope": "39K", "quadrupole_coupling_size_MHz": 5.53, "highest_NQR_line_MHz": 2.91}, "K4": {"Vzz_1e21_V_per_m2": -3.54, "asymmetry": 0.97, "isotope": "39K", "quadrupole_coupling_size_MHz": 5.16, "highest_NQR_line_MHz": 2.96}, "Ga": {"Vzz_1e21_V_per_m2": 0.56, "asymmetry": 0.82, "Vzz_axis": "towards a neighbouring O", "isotope": "69Ga", "quadrupole_coupling_size_MHz": 2.3, "highest_NQR_line_MHz": 1.27}, "O1": {"Vzz_1e21_V_per_m2": 6.07, "asymmetry": 0.25, "isotope": "17O", "quadrupole_coupling_size_MHz": 3.76, "highest_NQR_line_MHz": 1.11}, "O2": {"Vzz_1e21_V_per_m2": 5.97, "asymmetry": 0.12, "isotope": "17O", "quadrupole_coupling_size_MHz": 3.7, "highest_NQR_line_MHz": 1.11}, "O3": {"Vzz_1e21_V_per_m2": 6.45, "asymmetry": 0.1, "isotope": "17O", "quadrupole_coupling_size_MHz": 3.99, "highest_NQR_line_MHz": 1.19}, "O4": {"Vzz_1e21_V_per_m2": 6.49, "asymmetry": 0.14, "isotope": "17O", "quadrupole_coupling_size_MHz": 4.02, "highest_NQR_line_MHz": 1.2}}}, "ground_state": {"method": "r²SCAN", "program": "dft", "energy_above_hull_meV_per_atom": 0, "magnetic_order": "none"}, "notes_on_the_results": {"notes": ["By Löwdin's projections, Ga's p orbital along the axis of Vzz holds 0.49 electrons, and the two across it 0.51 each on average. These counts move charge from anions to cations, so they compare only between sites with like neighbours, and to about 0.03 electron. In our tests an imbalance of under 0.2 electron followed the gradient poorly.", "Where the asymmetry is near 1, Vzz's sign and axis say little."]}, "run_times": {"this_property": ["r²SCAN single point with electric field gradients (80 atoms, 30 k-points): 2.9 min on 16 vCPUs (Intel Xeon).", "r²SCAN single point (80 atoms, 30 k-points): 2.5 min on 16 vCPUs (Intel Xeon).", "Together these used 86 vCPU-minutes."]}}